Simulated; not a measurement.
{"formula": "Ba3Nb2MoO9", "space_group": "P-3m1", "property": "magnetic moments under pressure", "method": {"name": "r²SCAN+U (U = 2.7 eV on Mo), from cells of slightly less and more volume with the shape and atoms relaxed, at 0 K", "program": "dft", "known_error": "In our tests of r²SCAN on three strongly magnetic metals, the net moment's fall with pressure was within 12% of the measured one in two of them, but three times too small in YFe₂, and in 29 crystals whose d ln m/d ln V was 1 or more, another meta-GGA found no magnetic order in half, and typically differed by a factor of two in the rest."}, "notes": ["The remaining notes are on the crystal's structure and ground state.", "r²SCAN+U can choose the wrong magnetic order, or give one to a crystal that really has none."], "caution": "The crystal's structure or ground state is in some doubt; see the notes after the results.", "values": {"log_moment_slope_with_log_volume": 0.76, "hydrostatic_bulk_modulus_GPa": 171}, "structure": {"cell": {"a": 5.81, "c": 7.125}, "sites": [["Ba", "1a", 0, 0, 0], ["Ba", "2d", "1/3", "2/3", 0.3366], ["Nb", "2d", "1/3", "2/3", 0.8311], ["Mo", "1b", 0, 0, 0.5], ["O", "3e", 0.5, 0, 0], ["O", "6i", 0.1707, 0.8293, 0.6736]], "relaxed_in": "r²SCAN+U (U = 2.7 eV on Mo)", "starting_structure": "a calculated one from the Alexandria database"}, "ground_state": {"method": "r²SCAN+U", "program": "dft", "energy_above_hull_meV_per_atom": 25, "magnetic_order": "ferromagnetic"}, "notes_on_the_results": {"notes": ["With 2% less and more volume (steps of 0.02 in ln V), and the shape and atoms relaxed, in the same magnetic order, the pressure changes by +3.57 and −3.26 GPa, which is a bulk modulus of 171 GPa. Each 1% of volume changes a by 0.34% and c by 0.33%.", "The integral of the spin density's size, which is 0.23 μB per atom, changes by −1.56% when squeezed and by +1.49% when stretched, so d ln m/d ln V is 0.76. The net moment doesn't change.", "The remaining notes are on the crystal's structure and ground state.", "The lowest calculated mixture of competing phases rests on the fitted energy of Mo, with which that metal's compounds are usually off by 0.1 eV for each of its atoms, and seldom by over 0.3. Alloys and other metal-rich compounds of Mo are left out in r²SCAN+U, and one of them might lower the mixture.", "The Mo ions lie on a symmetry axis and, by a rough count from the net moment, may have their d level partly filled. Uniform strains that split it led to no clearly lower state, but no run started from a Jahn–Teller distortion that alternates from ion to ion. So r²SCAN+U could have missed a gap that needs such a distortion, or an order of the orbitals or charges.", "The ground state's Fermi level lies about 0.7 eV above a gap of about 0.9 eV, with 1 electron between them for every 15 atoms.", "The crystal comes out as a metal with its U, which suits insulators: a U favours moments, and an order of charges or orbitals that would open a gap can be missed."]}, "run_times": {"this_property": ["r²SCAN+U relaxation in a fixed cell, 5 runs (15 atoms, 525 k-points, spin-polarised): from 20 s (1 step) to 37 s (5 steps) on 16 vCPUs (AMD EPYC), summing to 2.4 min."]}}